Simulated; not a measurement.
{"formula": "ZnS", "space_group": "F-43m", "property": "sound speeds, the Debye temperature, and rough estimates of the thermal conductivity", "method": {"name": "Christoffel's equation for sound, starting from the crystal as relaxed in optB86b-vdW", "program": "VASP 6.6.1", "run_in": "optB86b-vdW", "by_quantity": ["Debye temperature, longitudinal speed of sound, transverse speed of sound: optB86b-vdW, from the elastic constants"], "in_general": "The elastic constants, from strained cells in the ground state's own method, give the speeds and the Debye temperature. Cahill's model gives the conductivity of a glass, and Slack's formula a rough one for the crystal, with no scattering calculated and the anharmonicity guessed from Poisson's ratio. In our test on 51 measured crystals, with r²SCAN's elastic constants, Slack's was typically off by a factor of 2.6, either way. The ground state's own program gives the stresses. Our own scripts fit the elastic constants to them, and apply the published formulas."}, "structure": {"cell": {"a": 5.403}, "sites": [["Zn", "4a", 0, 0, 0], ["S", "4c", 0.25, 0.25, 0.25]], "relaxed_in": "optB86b-vdW", "starting_structure": "a measured one from the Crystallography Open Database"}, "values": {"longitudinal_sound_speed_of_a_polycrystal_in_km/s": 5.36, "shear_sound_speed_of_a_polycrystal_in_km/s": 2.83, "Debye_mean_of_the_sound_speeds_in_km/s": 3.13, "highest_sound_speed_in_any_direction_in_km/s": 5.76, "lowest_sound_speed_in_any_direction_in_km/s": 2.2, "acoustic_impedance_of_a_polycrystal_in_MRayl": 22.0, "Debye_temperature_from_the_elastic_constants_in_K": 345, "least_lattice_thermal_conductivity_at_300_K_by_Cahill's_model_in_W/(m_K)": 0.76, "lattice_thermal_conductivity_at_300_K_by_Slack's_formula_in_W/(m_K)": 10.7}, "notes_on_the_results": {"notes": ["Sound, from the elastic constants by VASP's optB86b-vdW: in a polycrystal 5.36 km/s lengthwise and 2.83 in shear, from a bulk modulus of 74.1 GPa, a shear modulus of 32.9 GPa and a density of 4.10 g/cm³. Its acoustic impedance is 22.0 MRayl.", "The three waves' speeds in km/s are 4.95, 3.36 and 3.36 along a. Over all directions they range from 2.20 to 5.76.", "Debye temperature: 345 K, from a mean speed of 3.13 km/s, which is over the single crystal's directions and weights the slowest waves most.", "Cahill's model gives 0.76 W/(m K) at 300 K for the conductivity that its lattice would have as a glass, which is roughly the least that it could have.", "Slack's formula gives 11 W/(m K) at 300 K, for 2 atoms in the primitive cell and a Grüneisen parameter of 1.81, which is only guessed from Poisson's ratio, 0.31. No scattering of phonons was calculated."]}, "run_times": {"this_calculation": ["The learned potential PET-OMat, finite-difference Hessian to precondition DFT's relaxation, 2 runs (2 atoms): 11 s each on 4 vCPUs (AMD EPYC).", "VASP, optB86b-vdW relaxation in a fixed cell for the elastic constants, 2 runs (2 atoms, 432 k-points, 2 steps): 19 s to 2.0 min each on 16 vCPUs (AMD EPYC).", "Together these used 39 vCPU-minutes."]}}